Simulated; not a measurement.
{"title": "La dissolved in ScAl", "series": ["Guests in ScAl, on the Al site", "Guests in ScAl, on the Sc site", "La in intermetallic compounds, on a host atom's site"], "method": "Plane-wave PAW DFT in our DFT code, in a neutral periodic cell of the ideal crystal, of fixed size, at 0 K, with no zero-point energy or spin–orbit coupling. The learned potential PET-OMat-S 1.0 proposed starting structures, and gives none of the values. r²SCAN relaxed them with quicker settings: a 2×2×2 k-mesh, a smearing of 0.2 eV, coarser grids, larger cores for a host's late metals, and plane waves that fade out around 390 eV. r²SCAN's energies are single points at those structures, on a 5×5×5 mesh (interpolated from a coarser one) with that cutoff at 390 eV and a search for lower electronic and magnetic states, and are extrapolated from a smearing of 0.1 eV to none. PBEsol, RPBE and optB86b-vdW gave single points on the coarse mesh, with spin only where r²SCAN has moments and with those structures stretched to each one's own lattice, and take r²SCAN's correction for the mesh.", "definitions": "A solution energy is that of putting one guest atom in the crystal, and is positive where that costs energy. The guest comes from double hexagonal close-packed La. A removed host atom goes to a reservoir at either of two limits. Each is where the host meets that pure element (hexagonal close-packed Sc; face-centred cubic Al) or, if that comes first, where the other element's vacancies cost nothing. Each method has its own limits, which are named as in r²SCAN. These are outer bounds, which ignore antisites, the host's other compounds and any that the guest would form. A relaxation volume is by how much the defect would swell a free crystal, from the cell's pressure. The strain energy is roughly what that swelling would take off the solution energy, and hasn't been taken off. A route's highest saddle includes the making of any vacancy, and so is its activation energy in equilibrium, along its easiest direction. Routes and sites that aren't listed aren't compared, and may be lower.", "known_errors": "These solution energies haven't been checked against measurements. In compounds, activation energies were on average 51% off the measured ones, and 9 of 10 were too high. That misses our mark for the values. In tests, a final mesh 1.6 times as dense moved 9 solution energies by 0.03 eV on average (0.9% of their size, and 0.06 eV at most). Cells of twice the size moved 15 solution energies by 0.05 eV on average (1.4% of their size, and 0.19 eV at most). VASP in our DFT code's place moved 9 solution energies by 0.01 eV on average (0.3% of their size, and 0.03 eV at most).", "doubts": ["Some of these results are doubtful; see the notes after them."], "host": {"name": "ScAl", "structure": "CsCl type", "space_group": "Pm-3m (221)", "r²SCAN lattice constants, Å": [3.371, 3.371, 3.371], "r²SCAN bulk modulus, GPa": 81, "supercell": "108 sites, at least 14.3 Å from their images", "formation energy, eV per atom": {"r²SCAN": -0.49, "PBEsol": -0.47, "RPBE": -0.43, "optB86b-vdW": -0.48}, "r²SCAN mean Bader charges, e": {"Sc": 1.28, "Al": -1.28}, "r²SCAN chemical potentials, in eV from the pure elements'": {"Sc-rich": {"Sc": 0.0, "Al": -0.98}, "Al-rich": {"Sc": -0.98, "Al": 0.0}}}, "sites": {"on the Sc site": {"solution energy, eV": {"against pure Sc": {"r²SCAN": 0.95, "PBEsol": 0.9, "RPBE": 0.77, "optB86b-vdW": 0.86}, "Sc-rich": {"r²SCAN": 0.95, "PBEsol": 0.9, "RPBE": 0.77, "optB86b-vdW": 0.86}, "Al-rich": {"r²SCAN": -0.03, "PBEsol": -0.04, "RPBE": -0.1, "optB86b-vdW": -0.09}}, "agreement": "r²SCAN, PBEsol, RPBE and optB86b-vdW put its value against pure Sc from 0.77 to 0.95 eV, a spread of 19% of r²SCAN's value.", "in r²SCAN": {"guest's nearest atoms' distances, Å": {"Al": [3.09, 3.09, 3.09, 3.09, 3.09, 3.09, 3.09, 3.09], "Sc": [3.37, 3.37, 3.37, 3.37, 3.37, 3.38]}, "guest's Bader charge, e": 0.74, "guest's Bader volume, Å³": 23.3, "guest's moment, μB": 0.0, "relaxation volume, Å³": 16.7, "those distances in the perfect crystal, Å": {"Al": [2.92, 2.92, 2.92, 2.92, 2.92, 2.92, 2.92, 2.92], "Sc": [3.37, 3.37, 3.37, 3.37, 3.37, 3.37]}, "guest's distance from the site, Å": 0.0, "largest move of a host atom, Å": 0.17, "strain energy of the fixed cell, eV": 0.03, "atoms around the guest (x y z from it, Å)": "Al -1.78 -1.78 1.78; Al -1.78 -1.78 -1.78; Al 1.78 -1.78 -1.78; Al -1.78 1.78 -1.78; Al -1.78 1.78 1.78; Al 1.78 1.78 -1.78; Al 1.78 -1.78 1.78; Al 1.78 1.78 1.78; Sc 0.00 0.00 3.37; Sc 3.37 0.00 0.00; Sc 0.00 0.00 -3.37; Sc 0.00 3.37 0.00; Sc 0.00 -3.37 0.00; Sc -3.38 0.00 0.00"}}, "on the Al site": {"solution energy, eV": {"against pure Al": {"r²SCAN": 2.8, "PBEsol": 2.6, "RPBE": 2.57, "optB86b-vdW": 2.61}, "Sc-rich": {"r²SCAN": 1.82, "PBEsol": 1.67, "RPBE": 1.71, "optB86b-vdW": 1.66}, "Al-rich": {"r²SCAN": 2.8, "PBEsol": 2.6, "RPBE": 2.57, "optB86b-vdW": 2.61}}, "agreement": "r²SCAN, PBEsol, RPBE and optB86b-vdW put its value against pure Al from 2.57 to 2.80 eV, a spread of 8% of r²SCAN's value.", "in r²SCAN": {"guest's nearest atoms' distances, Å": {"Sc": [2.75, 2.92, 2.93, 2.94, 3.08, 3.09, 3.1, 3.24], "Al": [3.2, 3.21, 3.22, 3.45, 3.45, 3.46]}, "guest's Bader charge, e": -0.2, "guest's Bader volume, Å³": 25.9, "guest's moment, μB": 0.0, "relaxation volume, Å³": 24.2, "those distances in the perfect crystal, Å": {"Sc": [2.92, 2.92, 2.92, 2.92, 2.92, 2.92, 2.92, 2.92], "Al": [3.37, 3.37, 3.37, 3.37, 3.37, 3.37]}, "guest's distance from the site, Å": 0.24, "largest move of a host atom, Å": 0.09, "strain energy of the fixed cell, eV": 0.07, "atoms around the guest (x y z from it, Å)": "Sc 1.60 1.59 1.57; Sc -1.87 1.60 1.58; Sc 1.60 -1.87 1.58; Sc 1.60 1.60 -1.88; Sc -1.86 -1.87 1.58; Sc -1.87 1.60 -1.88; Sc 1.60 -1.87 -1.88; Al -0.14 -0.15 3.20; Al -0.14 3.21 -0.16; Al 3.21 -0.15 -0.16; Sc -1.87 -1.87 -1.88; Al -3.44 -0.14 -0.15; Al -0.14 -3.44 -0.15; Al -0.14 -0.14 -3.45"}}}, "compared": {"Sc-rich": {"lowest of these sites": {"r²SCAN": "Sc site", "PBEsol": "Sc site", "RPBE": "Sc site", "optB86b-vdW": "Sc site"}, "each route's highest saddle over the guest on its lowest site, eV": {"by Sc vacancies": {"r²SCAN": 2.85, "PBEsol": 2.92, "RPBE": 2.43, "optB86b-vdW": 2.69}, "by Al vacancies": {"PBEsol": 3.36, "RPBE": 2.99, "optB86b-vdW": 3.13}}, "lowest of these routes": {"r²SCAN": "by Sc vacancies", "PBEsol": "by Sc vacancies", "RPBE": "by Sc vacancies", "optB86b-vdW": "by Sc vacancies"}}, "Al-rich": {"lowest of these sites": {"r²SCAN": "Sc site", "PBEsol": "Sc site", "RPBE": "Sc site", "optB86b-vdW": "Sc site"}, "each route's highest saddle over the guest on its lowest site, or in a pair with a vacancy where that lies lower, eV": {"by Sc vacancies": {"r²SCAN": 1.87, "PBEsol": 1.98, "RPBE": 1.61, "optB86b-vdW": 1.77}, "by Al vacancies": {"PBEsol": 6.16, "RPBE": 5.63, "optB86b-vdW": 6.01}}, "such a pair's depth under the lowest site, with its vacancy paid for and with no clusters, eV": {"on Sc sites": {"r²SCAN": 0.0, "PBEsol": -0.12, "RPBE": 0.05, "optB86b-vdW": 0.03}}, "lowest of these routes": {"r²SCAN": "by Sc vacancies", "PBEsol": "by Sc vacancies", "RPBE": "by Sc vacancies", "optB86b-vdW": "by Sc vacancies"}}}, "notes_on_the_results": {"doubts": ["In r²SCAN the guest and a vacancy on the Sc sites still attract by 0.26 eV when 5.84 Å apart. If that comes from the cell's size, that site's solution, binding and activation energies are off by up to as much.", "In r²SCAN the guest and a vacancy on the Al sites still attract by 0.21 eV when 5.84 Å apart. If that comes from the cell's size, that site's solution, binding and activation energies are off by up to as much.", "The route by Sc vacancies has doubts, which its own record lists.", "The route by Al vacancies has doubts, which its own record lists."]}, "run_times": ["r²SCAN relaxation of the perfect supercell, in our DFT code (108 atoms): 83 s on 16 vCPUs (AMD EPYC).", "r²SCAN single points at the full cutoff, on the fine mesh with a search for lower electronic states, and on the coarse mesh, in our DFT code, 3 runs (108 atoms): 26 to 39 s each on one H100.", "single points in PBEsol, RPBE, optB86b-vdW, in our DFT code, 3 runs (108 atoms): 13 to 22 s each on one H100.", "relaxations of a reference crystal or molecule in each functional, in our DFT code, 8 runs (1 to 4 atoms): 5 to 22 s each on 8 vCPUs (AMD EPYC, Intel Xeon).", "a search for single sites' forms with the learned potential PET-OMat-S 1.0, which only proposes structures, 2 runs (108 atoms): 45 to 51 s each on 4 vCPUs (AMD EPYC).", "r²SCAN relaxations of one site, in our DFT code, 2 runs (108 atoms): 69 to 212 s each on 8 vCPUs (AMD EPYC 9755)."]}